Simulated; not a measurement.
{"step": "SiO* → O* + Si*", "face": "IrSi(011)", "about": "Part of a survey of atoms and small clusters of C, B, Si and P, some with N or O, which a precursor or co-reactant might leave in the thermal atomic layer deposition of IrSi on itself. The slab was cut from the crystal at rev-vdW-DF2's lattice (a = 5.556, b = 3.295, c = 6.265 Å), and is 7.4 Å thick, with its lowest 50% of atoms held and Si outermost. In rev-vdW-DF2 it had the lowest surface energy, by only 1 to 3%, of 38 endings of 9 low-index faces that aren't polar, each in its smallest cell, at chemical potentials midway between those of the film's equilibria with its two neighbouring solids. In rev-vdW-DF2's tests of this slab with Cl, CO and an adatom, a finer k-mesh than the energies' moved an energy of adsorption by up to 0.03 eV (1.6%), and more held layers by 0.07 eV (4.1%), where the percentages are of those energies' mean size.", "method": "Plane-wave PAW DFT in our DFT code. rev-vdW-DF2 made the structures and vibrations, from starts that learned potentials proposed, and r²SCAN+rVV10, optB88-vdW and RPBE are single points on those structures. optB88-vdW is close kin to rev-vdW-DF2, so their agreement shows little, and RPBE has no dispersion, so it binds large fragments too weakly. A star marks what is adsorbed. Each fragment is alone in its cell on a clean face, where a film that grows is crowded and rough. Energies are electronic, with no zero-point energy unless they say so. The slab is Ir48Si48, with its lowest 48 atoms held, in a cell of 1.57 nm² by 22.5 Å, with a dipole correction. Its k-mesh is 2×2 shifted for structures and 2×2 shifted for energies, which are extrapolated from a Gaussian smearing of 0.2 eV. Each energy had a search for lower electronic states. rev-vdW-DF2's also tested for a magnet, and the other methods have spin only where it found one. Wavenumbers are with the slab held still, so by the reduced mass the stretch of a bond to one of its atoms is too low, by up to about half where that atom is much the lighter. Reactants and products are each at their lowest found, and apart, from runs that aren't among those timed here. Free molecules and solids were relaxed in rev-vdW-DF2 too, in cells and meshes of their own, and each method has one cutoff for them and the slab. Atoms count as bonded within 1.22 times the sum of their covalent radii plus 0.1 Å, and hollows of different stacking aren't told apart.", "search": "The learned potential PET-MAD began 18 scans and 40 guesses with the bonds half made, and refined the lowest, which it also tried at 24 other places. Another learned potential climbed from 32 copies of the lowest tops. DFT tried 3 of the lowest paths, and a lower one may exist. Moves between sites and conformers are taken to be faster than the step. One calculator jumped between all these structures, which is the likely cause of any warning on its trajectory's energy.", "known_errors": ["Against 15 barriers of small molecules on Ru, Rh, Ir and NiAl, derived from measurements (three are those of functionals that match molecular beams, one of them RPBE), the mean absolute error was 0.41 eV (46% of the mean size) in rev-vdW-DF2, 0.50 (55%) in r²SCAN+rVV10, 0.35 (39%) in optB88-vdW and 0.16 (18%) in RPBE. On average rev-vdW-DF2 put the 7 from the gas 0.56 eV (77%) too low, the 5 splittings on the surface 0.29 eV (31%) too low and the 3 recombinations 0.28 eV (22%) too high. In rev-vdW-DF2, 29 differences between them of over 0.2 eV (0.87 on average) were 58% off, and 86% had the right sign. So rev-vdW-DF2 missed our pass mark (0.2 eV and 25%, with differences under 50% off and 85% right in sign). RPBE met it. Trends between faces are barely tested. No measured case had a halogen, a precursor or a large ligand, or was on Mo or a silicide.", "No measured case had B, Si, P, a bare cluster or a C–C scission, and the error in an energy of formation grows with each atom.", "A random 162 steps were searched again on PET-MAD alone, about three times as hard and from another seed. In rev-vdW-DF2 its top was over 0.1 eV lower (about 14% of a typical barrier) in 24, and that much higher in 11. Only 10 of the lower ones were converged saddles that lead to the products, and those were at most 0.5 eV lower.", "As a test of the program alone, VASP made r²SCAN+rVV10 single points on the same structures for 1099 steps of smaller fragments without spin. Its barriers differed from our DFT code's by a mean 0.004 eV (0.6% of their mean size), and by at most 0.03."], "outcome": "The top is a saddle that was converged on DFT's forces, with a negative curvature along its mode. DFT relaxations from its two sides gave the structures before and after it. Those could stop at 0.05 eV/Å, so either may be a shelf and no true minimum.", "top_above_the_reactants_eV": {"rev-vdW-DF2": 1.62, "r²SCAN+rVV10": 1.62, "optB88-vdW": 1.73, "RPBE": 1.7, "range": "0.11 eV, 7% of their mean size (0.11 eV without RPBE)"}, "top_above_the_free_molecule_eV": {"rev-vdW-DF2": -1.6, "r²SCAN+rVV10": -2.05, "optB88-vdW": -1.42, "RPBE": -0.96, "range": "1.09 eV, 72% of their mean size (0.63 eV without RPBE)", "signs": "agree"}, "reaction_energy_eV": {"rev-vdW-DF2": 1.36, "r²SCAN+rVV10": 1.39, "optB88-vdW": 1.41, "RPBE": 1.26, "range": "0.15 eV, 11% of their mean size (0.05 eV without RPBE)", "signs": "agree"}, "rates": {"about": "By transition-state theory, at kT/h over the highest in free energy of the top and the two sides, with no tunnelling, diffusion or count of equivalent paths. Where two fragments meet, a constant is per site, and is to be multiplied by both coverages. The adsorbate's atoms vibrate harmonically on a rigid slab, with imaginary modes and those under 50 cm⁻¹ raised to that, which understates the entropy of what is loosely bound.", "°C": [200, 300, 400], "forward": {"rev-vdW-DF2_zero_point_change_to_the_top_eV": -0.02, "rev-vdW-DF2_prefactor_over_the_top_at_300_°C_per_s": "5.2e+12", "log10_rate_constant_per_s": {"rev-vdW-DF2": [-4.3, -1.3, 0.8], "r²SCAN+rVV10": [-4.3, -1.3, 0.8], "optB88-vdW": [-5.5, -2.3, 0.0], "RPBE": [-5.2, -2.1, 0.1], "range": [1.2, 1.0, 0.8], "range_without_RPBE": [1.2, 1.0, 0.8]}}, "backward": {"rev-vdW-DF2_zero_point_change_to_the_top_eV": 0.0, "rev-vdW-DF2_prefactor_over_the_top_at_300_°C_per_s": "2.6e+12", "log10_rate_constant_per_s": {"rev-vdW-DF2": [9.6, 10.1, 10.4], "r²SCAN+rVV10": [10.0, 10.4, 10.7], "optB88-vdW": [9.0, 9.6, 10.0], "RPBE": [7.6, 8.5, 9.0], "range": [2.4, 1.9, 1.7], "range_without_RPBE": [1.0, 0.8, 0.7]}}, "from_the_gas": {"about": "Of an ideal gas that is trapped at every collision, and then either leaves or takes this step, on 15 sites a nm².", "collisions_per_site_and_s_at_10_Pa": [12000.0, 11000.0, 10000.0], "log10_chance_per_collision": {"rev-vdW-DF2": [0.0, 0.0, 0.0], "r²SCAN+rVV10": [0.0, 0.0, 0.0], "optB88-vdW": [0.0, 0.0, 0.0], "RPBE": [0.0, 0.0, 0.0], "range": [0.0, 0.0, 0.0], "range_without_RPBE": [0.0, 0.0, 0.0]}}}, "in_rev-vdW-DF2": {"apart": {"SiO*": "O to 1 Si; Si to 2 Ir and 1 Si", "O*": "O to 1 Ir and 1 Si", "Si*": "Si to 3 Ir and 2 Si"}, "along_the_path": {"before": {"eV_against_the_top_on_the_structures_mesh": -1.65, "parting_O1–Si2_Å": 1.69, "bonded": "O to 1 Si; Si to 2 Ir and 1 Si"}, "top": {"eV_against_the_top_on_the_structures_mesh": 0.0, "parting_O1–Si2_Å": 3.67, "bonded": "O to 1 Ir and 1 Si; Si to 2 Ir"}, "after": {"eV_against_the_top_on_the_structures_mesh": -0.26, "parting_O1–Si2_Å": 4.47, "bonded": "O to 1 Ir and 1 Si; Si to 3 Ir and 2 Si"}}, "at_the_top": {"bonds_to_the_slab_Å": {"O1–Si(s)": [1.63], "O1–Ir(s)": [2.16], "Si2–Ir(s)": [2.32, 2.4]}, "bader_charge_e": -0.41, "bader_charges_e": {"O1": -1.28, "Si2": 0.87}, "work_function_eV": {"clean": 4.95, "with_it": 5.06}, "d_band_centre_of_the_bonded_atoms_when_clean_eV": -2.12, "largest_move_of_a_slab_atom_Å": 0.24, "wavenumbers_cm-1": "76i 206 211 324 353 715", "structure_Å": "O1 0.00 0.00 1.12; Si2 0.57 3.63 1.22; Ir(s) -0.81 -0.85 -0.69; Si(s) 1.29 0.29 0.18; Ir(s) 1.48 2.58 -0.63; Ir(s) -1.10 3.61 -0.51"}}, "notes": ["No barrier was sought between the gas and its adsorbed state."], "run_times": ["a search for a fragment's poses with the learned potential PET-MAD (98 atoms): 290 s on 16 vCPUs (Intel Xeon).", "a search for a step's saddles with the learned potential PET-MAD (98 atoms): 660 s on 16 vCPUs (AMD EPYC).", "rev-vdW-DF2 search for a saddle and its ends in our DFT code, with the learned potential PET-MAD choosing the steps (98 atoms): 934 s on 16 vCPUs (AMD EPYC).", "rev-vdW-DF2 relaxation of a slab in our DFT code (96 atoms): 55 s on 16 vCPUs (AMD EPYC).", "rev-vdW-DF2 single point on a slab in our DFT code, with a search for lower electronic states, 3 runs (96 to 98 atoms): 24 to 813 s each on 16 vCPUs (AMD EPYC, Intel Xeon).", "r²SCAN+rVV10 single point on a slab in our DFT code, with a search for lower electronic states, 2 runs (96 to 98 atoms): 121 to 126 s each on 16 vCPUs (AMD EPYC).", "optB88-vdW single point on a slab in our DFT code, with a search for lower electronic states, 2 runs (96 to 98 atoms): 24 to 32 s each on 16 vCPUs (AMD EPYC).", "RPBE single point on a slab in our DFT code, with a search for lower electronic states, 2 runs (96 to 98 atoms): 22 to 35 s each on 16 vCPUs (AMD EPYC).", "searches for saddles and their ends with a learned potential, and not DFT (98 atoms): 12 s on one shared H100.", "rev-vdW-DF2 force constants of an adsorbate by finite differences in our DFT code (98 atoms): 168 s on 16 vCPUs (AMD EPYC)."]}